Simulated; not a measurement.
{"formula": "Mn3FeIr12", "space_group": "P4/mmm", "property": "magnetic moments under pressure", "method": {"name": "r²SCAN, from cells of slightly less and more volume with the shape and atoms relaxed, at 0 K", "program": "dft", "known_error": "In our tests of r²SCAN on three strongly magnetic metals, the net moment's fall with pressure was within 12% of the measured one in two of them, but three times too small in YFe₂, and in 29 crystals whose d ln m/d ln V was 1 or more, another meta-GGA found no magnetic order in half, and typically differed by a factor of two in the rest."}, "notes": ["The values leave out spin–orbit coupling.", "The remaining notes are on the crystal's structure and ground state.", "r²SCAN puts the magnetic metals Cr, Fe and Co too low in energy beside many of their compounds, so one that has been made can seem unstable, most of all where that element is among its competing phases.", "r²SCAN can give a metal moments that are too large, or that the real one lacks, and can choose the wrong order."], "values": {"log_moment_slope_with_log_volume": 1.14, "hydrostatic_bulk_modulus_GPa": 290}, "structure": {"cell": {"a": 3.813, "c": 15.296}, "sites": [["Mn", "1a", 0, 0, 0], ["Mn", "2g", 0, 0, 0.2511], ["Fe", "1b", 0, 0, 0.5], ["Ir", "1c", 0.5, 0.5, 0], ["Ir", "1d", 0.5, 0.5, 0.5], ["Ir", "2h", 0.5, 0.5, 0.2504], ["Ir", "4i", 0, 0.5, 0.1254], ["Ir", "4i", 0, 0.5, 0.376]], "relaxed_in": "r²SCAN", "starting_structure": "a calculated one from the Alexandria database"}, "ground_state": {"method": "r²SCAN", "program": "dft", "energy_above_hull_meV_per_atom": 25, "magnetic_order": "ferrimagnetic"}, "notes_on_the_results": {"notes": ["With 2% less and more volume (steps of 0.02 in ln V), and the shape and atoms relaxed, in the same magnetic order, the pressure changes by +6.08 and −5.50 GPa, which is a bulk modulus of 290 GPa. Each 1% of volume changes a by 0.33% and c by 0.33%.", "The integral of the spin density's size, which is 1.03 μB per atom, changes by −2.33% when squeezed and by +2.23% when stretched, so d ln m/d ln V is 1.14. The net moment changes by −0.048 and +0.052 μB per formula unit."]}, "run_times": {"this_property": ["r²SCAN relaxation in a fixed cell, 5 runs (16 atoms, 392 k-points, spin-polarised): from 15 s (1 step) to 73 s (3 steps) on 16 vCPUs, summing to 3.4 min."]}}